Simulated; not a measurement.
{"formula": "AgSnTeS4", "space_group": "Imma", "property": "band gap", "method": {"name": "HSE06, without phonons or spin–orbit coupling, but for the values that name the coupling", "program": "dft", "known_error": "In our tests HSE06 closed several narrow gaps, of up to 0.3 eV, and an optical one of 0.75 eV. A zero can also be false where the real crystal has a lower symmetry."}, "notes": ["The calculation keeps the crystal's symmetry, so it could miss a gap that needs orbitals or charges to order, or atoms to pair."], "structure": {"cell": {"a": 7.682, "b": 8.266, "c": 10.599}, "sites": [["Ag", "4e", 0, 0.25, 0.6415], ["Sn", "4c", 0.25, 0.25, 0.25], ["Te", "4a", 0, 0, 0], ["S", "8h", 0, 0.0252, 0.2516], ["S", "8i", 0.232, 0.25, -0.0017]], "relaxed_in": "r²SCAN", "starting_structure": "a calculated one from the Alexandria database"}, "values": {"band_gap_eV": 0.0, "band_gap_with_spin_orbit_eV": 0.0}, "ground_state": {"method": "r²SCAN", "program": "dft", "energy_above_hull_meV_per_atom": 122, "band_gap_eV": 0.0, "band_gap_with_spin_orbit_eV": 0.0, "magnetic_order": "none"}, "notes_on_the_results": {"notes": ["When HSE06 is made self-consistent with spin–orbit coupling, there is still no gap."]}, "run_times": {"this_property": ["HSE06 single point with band energies (14 atoms, 48 k-points, bands at 6 k-points): 33 s on 16 vCPUs (AMD EPYC).", "HSE06 single point (14 atoms, 48 k-points): 28 s on 16 vCPUs (AMD EPYC).", "r²SCAN+SOC single point with band energies (14 atoms, 96 k-points, with a search for the band edges over many further k-points): 25 s on 16 vCPUs (AMD EPYC).", "HSE06+SOC single point with band energies (14 atoms, 48 k-points, bands at 3 k-points): 2.6 min on 32 vCPUs (AMD EPYC).", "Together these used 1.8 vCPU-hours."]}}